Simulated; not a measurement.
{"formula": "C4H6O6Zn", "space_group": "P2_1/c", "property": "electronic permittivity and Born charges", "method": {"name": "HSE06 perturbation theory, with the ions held, on the structure from r²SCAN+rVV10", "program": "dft", "known_error": "In our tests of HSE06 on 19 crystals without moments, the electronic permittivity was typically 2% from the measured one, and at worst 35% too low, but no tested crystal was molecular or hydrogen-bonded."}, "notes": ["The indices and the reflectance, at normal incidence, hold well below the gap and above the vibrations, and the polarisability is by Clausius and Mossotti's relation. A single permittivity is a mean over directions, and the single index and the reflectance follow from the mean electronic permittivity. The principal indices are listed lowest first, and the birefringence is their spread.", "Tensors have x along a and y in the plane of a and b, and a Born tensor is that of the atom at its site's listed position, with a row for each direction of the field. An element's sites are numbered in the structure's order.", "The structure's stability wasn't tested in HSE06.", "The remaining notes are on the crystal's structure and ground state.", "The gap in r²SCAN+rVV10 is typically 20 to 30% too narrow, by our tests."], "values": {"electronic_permittivity": 2.73, "refractive_index": 1.65, "principal_refractive_indices": [1.569, 1.646, 1.739], "birefringence": 0.17, "reflectance_below_the_gap": 0.061, "electronic_polarisability_Å3_per_formula_unit": 12.9, "electronic_permittivity_tensor": [[2.54, 0, -0.19], [0, 2.71, 0], [-0.19, 0, 2.95]], "born_charges_e": [{"site": "Zn", "mean": 2.41, "tensor": [[2.4, -0.33, -0.02], [0, 2.06, 0.28], [0.02, 0.25, 2.77]]}, {"site": "H1", "mean": 0.12, "tensor": [[0.15, -0.04, 0], [-0.04, 0.13, -0.02], [0.01, -0.01, 0.07]]}, {"site": "H2", "mean": 0.82, "tensor": [[0.36, -0.17, 0.21], [-0.13, 1.19, -0.85], [0.12, -0.53, 0.9]]}, {"site": "H3", "mean": 0.68, "tensor": [[0.48, 0.04, -0.36], [-0.05, 0.29, 0.17], [-0.28, -0.05, 1.27]]}, {"site": "C1", "mean": -0.25, "tensor": [[-0.19, -0.06, 0.25], [-0.07, -0.09, 0.29], [0.17, 0.17, -0.48]]}, {"site": "C2", "mean": 1.79, "tensor": [[1.13, 0.76, -0.49], [0.95, 2.1, -0.31], [-0.09, 0.51, 2.14]]}, {"site": "O1", "mean": -1.41, "tensor": [[-0.81, 0.11, 0.01], [0.28, -1.27, 0.49], [-0.13, 0.73, -2.15]]}, {"site": "O2", "mean": -1.52, "tensor": [[-1.07, -0.56, 0.3], [-0.67, -1.97, 0.16], [0.11, -0.19, -1.51]]}, {"site": "O3", "mean": -1.43, "tensor": [[-1.24, 0.23, 0.09], [0, -1.41, 0.5], [0.07, 0.16, -1.65]]}]}, "structure": {"cell": {"a": 3.319, "b": 10.155, "c": 8.812, "beta": 95.94}, "sites": [["Zn", "2a", 0, 0, 0], ["H", "4e", 0.1684, 0.1308, 0.5645], ["H", "4e", 0.4478, 0.2084, 0.9231], ["H", "4e", 0.5248, 0.6773, 0.3923], ["C", "4e", 0.0854, 0.0558, 0.4794], ["C", "4e", 0.1627, 0.0804, 0.3191], ["O", "4e", 0.0524, 0.5084, 0.7234], ["O", "4e", 0.335, 0.1869, 0.288], ["O", "4e", 0.502, 0.1396, 0.0051]], "relaxed_in": "r²SCAN+rVV10", "starting_structure": "a measured one from the Crystallography Open Database"}, "ground_state": {"method": "r²SCAN+rVV10", "program": "dft", "energy_above_hull_meV_per_atom": 121, "magnetic_order": "none"}, "notes_on_the_results": {"notes": ["Light that passes straight through the layers has indices of 1.569 and 1.739, which differ by 0.170."]}, "run_times": {"this_property": ["HSE06 single point (34 atoms, 10 k-points): 13 s on 16 vCPUs (AMD EPYC).", "HSE06 DFPT permittivity and Born charges with their ground state (34 atoms, 10 k-points, further k-points of its own for the field's response): 44 s on 16 vCPUs (AMD EPYC).", "Together these used 15 vCPU-minutes."]}}